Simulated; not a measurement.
{"formula": "C30H30Er2N2O16", "space_group": "P-1", "property": "relaxed structure and formation energy", "method": {"name": "r²SCAN+rVV10", "program": "our DFT code", "known_error": "On molecular and organic crystals with hydrogen in our tests, none with a Hubbard U, it put 14 formation energies 0.1 eV per atom below their measured enthalpies, and made volumes 5% too small, on average. Its competing phases and elements may have used any of our builds. Put on one zero, their energies agreed within 0.13 meV per atom in nine of ten, but about one magnetic run in fifty ended in another state."}, "notes": ["The hull is built from a list of measured and predicted phases of these elements, in the same method. Most of those were relaxed by a learned potential and then loosely by DFT, which in a few left the potential's cell as it was.", "The formation energy leaves out zero-point energy, which matters with so much hydrogen.", "An organic compound can lie far above the hull and still keep, since its bonds change only over high barriers.", "The groups are judged by their atoms' distances, and leave out bonds to metals.", "A label such as H1 counts that element's sites, in the structure's order.", "Our list of phases has no other structure of this formula, so none was compared.", "Er is calculated as trivalent, with its 4f electrons held in the core, so their moment and levels are left out. Its PAW file is pslibrary's, regenerated with an added f projector that was set by agreement with VASP.", "Holding 4f in the core leaves false steps in formation energy from one lanthanide to the next. In our tests against measurement, and relative to La₂O₃, the sesquioxides in plain r²SCAN are bound too weakly by 0.4 eV for each Pr, 0.25 for Nd and 0.1 for Sm, and too strongly by up to 0.1 for Tb to Er and 0.2 for Tm. Gd's and Lu's, with 4f in the valence, are 0.15 and 0.2 too weak on that scale. The steps are smaller in alloys. The energy above the hull mostly cancels these steps. A frozen 4f shell overstates the lanthanides' contraction. In our r²SCAN tests against measured cells, insulators' volumes were typically 2% too large with Pr or Nd and 1 to 2% too small with Dy to Tm, against 0.5% too large with Y, La or Lu.", "The gap in r²SCAN+rVV10 is usually too narrow, but the 4f levels that are left out, above all Pr's and Tb's, can really lie inside a wide gap, and make the real one narrower still."], "caution": "Some of these results are doubtful; see the notes after them.", "structure": {"cell": {"a": 8.532, "b": 10.162, "c": 10.574, "alpha": 63.04, "beta": 71.01, "gamma": 81.77}, "sites": [["N", "2i", 0.1357, 0.2319, 0.2823], ["H", "2i", 0.0118, 0.1282, 0.5117], ["H", "2i", 0.0486, 0.3213, 0.8934], ["H", "2i", 0.0634, 0.6959, 0.5868], ["H", "2i", 0.1049, 0.8507, 0.6088], ["H", "2i", 0.0692, 0.1433, 0.1628], ["H", "2i", 0.0803, 0.4127, 0.6088], ["H", "2i", 0.1405, 0.1524, 0.7334], ["H", "2i", 0.1941, 0.026, 0.2763], ["H", "2i", 0.2393, 0.6354, 0.9714], ["H", "2i", 0.2352, 0.4169, 0.6595], ["H", "2i", 0.2937, 0.9532, 0.8928], ["H", "2i", 0.2837, 0.1813, 0.1089], ["H", "2i", 0.3505, 0.3528, 0.1555], ["H", "2i", 0.4654, 0.7456, 0.7024], ["H", "2i", 0.5231, 0.9554, 0.7432], ["Er", "2i", 0.3672, 0.5632, 0.3423], ["C", "2i", 0.0144, 0.7985, 0.5929], ["C", "2i", 0.0249, 0.4001, 0.9395], ["C", "2i", 0.0796, 0.0853, 0.85], ["C", "2i", 0.0864, 0.8887, 0.0879], ["C", "2i", 0.134, 0.5776, 0.9834], ["C", "2i", 0.1588, 0.4767, 0.923], ["C", "2i", 0.1651, 0.9748, 0.938], ["C", "2i", 0.1794, 0.766, 0.1782], ["C", "2i", 0.1726, 0.1403, 0.2034], ["C", "2i", 0.2412, 0.3331, 0.2522], ["C", "2i", 0.3288, 0.448, 0.8438], ["C", "2i", 0.4393, 0.7595, 0.4483], ["C", "2i", 0.4824, 0.8569, 0.6142], ["C", "2i", 0.471, 0.8829, 0.4762], ["C", "2i", 0.5124, 0.9735, 0.6373], ["O", "2i", 0.108, 0.6851, 0.3143], ["O", "2i", 0.185, 0.4641, 0.5775], ["O", "2i", 0.2187, 0.4027, 0.328], ["O", "2i", 0.3281, 0.7428, 0.1182], ["O", "2i", 0.3497, 0.3645, 0.7787], ["O", "2i", 0.3703, 0.7886, 0.3503], ["O", "2i", 0.4513, 0.5074, 0.8394], ["O", "2i", 0.4809, 0.6284, 0.5226]], "relaxed_in": "r²SCAN+rVV10", "before_relaxation": {"source": "a measured one from the Crystallography Open Database", "space_group": "P-1", "cell": {"a": 8.514, "b": 10.216, "c": 11.072, "alpha": 64.21, "beta": 71.56, "gamma": 80.75}, "sites": [["N", "2i", 0.1415, 0.2302, 0.2824], ["H", "2i", 0.0084, 0.1732, 0.4794], ["H", "2i", 0.0372, 0.3516, 0.884], ["H", "2i", 0.0737, 0.6995, 0.6267], ["H", "2i", 0.0775, 0.8593, 0.6103], ["H", "2i", 0.0937, 0.1533, 0.1601], ["H", "2i", 0.1361, 0.3977, 0.5749], ["H", "2i", 0.1386, 0.1324, 0.7688], ["H", "2i", 0.1919, 0.0415, 0.2626], ["H", "2i", 0.2232, 0.615, 0.9854], ["H", "2i", 0.2398, 0.4416, 0.6243], ["H", "2i", 0.2767, 0.953, 0.916], ["H", "2i", 0.2832, 0.1728, 0.13], ["H", "2i", 0.3381, 0.3444, 0.1823], ["H", "2i", 0.4474, 0.7759, 0.6879], ["H", "2i", 0.4942, 0.9736, 0.7196], ["Er", "2i", 0.3665, 0.5638, 0.3377], ["C", "2i", 0.0133, 0.7906, 0.6098], ["C", "2i", 0.0219, 0.4111, 0.931], ["C", "2i", 0.0826, 0.0796, 0.8616], ["C", "2i", 0.0848, 0.8918, 0.0873], ["C", "2i", 0.1337, 0.5687, 0.9915], ["C", "2i", 0.1573, 0.4788, 0.9222], ["C", "2i", 0.1647, 0.9718, 0.9501], ["C", "2i", 0.1773, 0.7724, 0.1787], ["C", "2i", 0.181, 0.1419, 0.2019], ["C", "2i", 0.2423, 0.3293, 0.256], ["C", "2i", 0.3263, 0.4534, 0.8387], ["C", "2i", 0.444, 0.7536, 0.4573], ["C", "2i", 0.4686, 0.8658, 0.6124], ["C", "2i", 0.4723, 0.8808, 0.4806], ["C", "2i", 0.4964, 0.9843, 0.6312], ["O", "2i", 0.105, 0.6965, 0.306], ["O", "2i", 0.1852, 0.4696, 0.5645], ["O", "2i", 0.2179, 0.4041, 0.323], ["O", "2i", 0.3266, 0.7461, 0.127], ["O", "2i", 0.3451, 0.3774, 0.7699], ["O", "2i", 0.3784, 0.7766, 0.3635], ["O", "2i", 0.4486, 0.5107, 0.8365], ["O", "2i", 0.4842, 0.6273, 0.533]]}}, "values": {"formation_energy_eV_per_atom": -0.665, "energy_above_hull_meV_per_atom": 147, "band_gap_eV": 3.5, "gap_is_direct": false, "least_direct_gap_eV": 3.51, "density_g_per_cm3": 2.17, "volume_Å3_per_atom": 9.66, "magnetic_order_without_4f_moments": "none", "covalent_groups_of_non_metals_per_formula_unit": {"C3H7NO": 2, "C8H4O4": 3, "H2O": 2}, "dimensions_of_bonding": 3, "is_polar": false, "nearest_neighbours_Å": {"H–O": 0.98, "H–C": 1.08, "C–O": 1.25, "N–C": 1.32, "C–C": 1.38, "Er–O": 2.29}, "neighbours": {"N": "3 C (1 at 1.32, 1 at 1.45 and 1 at 1.46 Å)", "H1, H2, H3, H4, H5, H7, H8, H9, H11, H12, H13, H14 and H15": "1 C at 1.08 to 1.10 Å", "H6": "1 O at 0.98 Å, facing 1 O at 1.76 Å (O–H···O 174°)", "H10": "1 O at 0.99 Å, facing 1 O at 1.69 Å (O–H···O 168°)", "Er": "9 O (8 at 2.29 to 2.41 and 1 at 2.75 Å)", "C1 and C9": "3 H at 1.09 Å and 1 N at 1.45 to 1.46 Å", "C2, C3, C5, C7, C13 and C15": "1 H at 1.08 Å and 2 C at 1.38 to 1.40 Å (C–C–C 119 to 121°)", "C4, C6 and C14": "3 C at 1.39 to 1.49 Å", "C8, C11 and C12": "2 O at 1.26 to 1.28 Å (120 to 121° apart) and 1 C at 1.48 to 1.49 Å", "C10": "1 H at 1.10 Å, 1 O at 1.25 Å and 1 N at 1.32 Å (O–C–N 123°)", "O1, O3, O4, O5, O6 and O7": "1 C at 1.25 to 1.28 Å and 1 Er at 2.29 to 2.41 Å", "O2": "2 H at 0.98 and 0.99 Å (108° apart) and 1 Er at 2.30 Å", "O8": "1 C at 1.27 Å and 2 Er at 2.34 and 2.75 Å"}, "shortest_distances_of_other_pairs_Å": {"Er–C": 2.72}, "lowest_mixture_of_other_formulas": [{"formula": "C", "share_of_atoms": 0.369}, {"formula": "H2O", "space_group": "R-3", "share_of_atoms": 0.263, "formation_energy_eV_per_atom": -1.067, "structure_is_from": "the Materials Project"}, {"formula": "Er(OH)3", "space_group": "P6_3/m", "share_of_atoms": 0.175, "formation_energy_eV_per_atom": -2.181, "structure_is_from": "the Materials Project"}, {"formula": "(NH4)2CO3·H2O", "space_group": "Pnma", "share_of_atoms": 0.106, "formation_energy_eV_per_atom": -0.855, "structure_is_from": "OQMD"}, {"formula": "NH3·H2O", "space_group": "Pbca", "share_of_atoms": 0.087, "formation_energy_eV_per_atom": -0.675}], "energy_above_that_mixture_meV_per_atom": 147}, "measured": ["Measured at an unlisted temperature: a = 8.514 Å, b = 10.216 Å, c = 11.072 Å, α = 64.21°, β = 71.56° and γ = 80.75° (He et al., Crystal Growth & Design, 2013; COD 4510673). The relaxed volume is 6.0% smaller. In the measured cell, the relaxed fractional coordinates put every atom but H within 0.18 Å of its measured place, and every H within 0.56 Å. A measured place of H is often rough, above all where it was found with X-rays, which hardly see H and put it too near the atom that it is bonded to."], "notes_on_the_results": {"notes": ["DFT reaches this structure both by itself and after a learned potential has taken the relaxation's first steps. No distortion of lower symmetry was looked for, except any that an order of spins or orbitals brings, so the crystal may be unstable against one.", "Its volume ends 6% smaller than in the measured structure from which it began.", "Through its 9 O, Er shares an edge with 1 Er. That count leaves out N and C.", "The formation energy is relative to N₂ molecules, H₂ molecules, hcp Er (taken without spin, though weak 5d moments would lower that metal by about 20 meV per atom in r²SCAN with 4f frozen), graphite and O₂ molecules.", "No moments survive from a start with parallel spins.", "The band gap is indirect, from the zone-boundary point k = (0, 0.5, 0) to the zone-boundary point k = (0.5, 0, 0.5). The least direct gap lies at the zone-boundary point k = (0.5, 0, 0.5). Here k is in the reciprocal axes of the conventional cell."]}, "run_times": {"relaxation_and_ground_state": ["The learned potential PET-OMat, first guess at the structure, which DFT may not use (80 atoms): 47 s on 4 vCPUs (AMD EPYC).", "Our DFT code, r²SCAN+rVV10 single point, 3 runs (80 atoms): from 17 s (12 k-points, spin-polarised) to 31 s (60 k-points) on 16 vCPUs (AMD EPYC), summing to 66 s.", "Our DFT code, r²SCAN+rVV10 relaxation, 4 runs (80 atoms): from 10 s (12 k-points, 2 steps) to 45 s (12 k-points, 12 steps) on 16 vCPUs (AMD EPYC), summing to 1.9 min.", "Our DFT code, r²SCAN+rVV10 single point with band energies, 2 runs (80 atoms, 18 k-points): 28 s (bands at 30 k-points) and 40 s (bands at 70 k-points) on 16 vCPUs (AMD EPYC).", "Together these used 68 vCPU-minutes."]}}